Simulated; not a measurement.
{"formula": "TiPd2Au", "space_group": "P4/mmm", "property": "Mössbauer parameters", "of": {"nucleus": "197Au"}, "method": {"name": "r²SCAN", "program": "dft", "known_error": "Those of linear gold(I) were 11 to 38% too small, and those of square-planar gold(III) up to 1.9 mm/s off, most of all where the measured one is near zero."}, "notes": ["Spin–orbit coupling is left out, which can move the gradients at and beside Au. In our tests it moved some heavy elements' by next to nothing, and Bi's in Bi₂Se₃ by over half.", "The line was fitted to shifts from −1.47 to +2.45 mm/s, so one outside that range may be further off."], "structure": {"cell": {"a": 3.333, "c": 5.684}, "sites": [["Ti", "1a", 0, 0, 0], ["Pd", "2h", 0.5, 0.5, 0.2384], ["Au", "1b", 0, 0, 0.5]], "relaxed_in": "r²SCAN", "starting_structure": "a calculated one from the Alexandria database"}, "values": {"sites": {"Au": {"isomer_shift_mm_per_s": null, "quadrupole_splitting_mm_per_s": 1.69, "Vzz_1e21_V_per_m2": 15.9, "asymmetry": 0, "Vzz_axis": "along c (towards a neighbouring Ti)"}}}, "ground_state": {"method": "r²SCAN", "program": "dft", "energy_above_hull_meV_per_atom": 59, "magnetic_order": "none"}, "notes_on_the_results": {"notes": ["The parameters are for atoms at rest. Velocities are for the γ ray of 77.3 keV. The splitting has the sign of eQVzz, for the ground level's tabulated quadrupole moment Q of +547 mb (Stone, IAEA, INDC(NDS)-0833, 2021).", "At Au the isomer shift comes out as +2.59 mm/s.", "By Löwdin's projections in the DFT code, Au's d orbitals hold 9.71 electrons, and dxy + dx²−y² − (dxz + dyz)/2 − dz² is +0.09, with z along the axis of Vzz. These counts move charge from anions to cations, so they compare only between sites with like neighbours, and to about 0.03 electron. A positive imbalance makes Vzz more positive, but uneven p orbitals, which aren't counted, often outweigh it.", "The isomer shift is against a source in Pt, from the density at the nucleus by a straight line that is fitted to the measured shifts of 12 sites. It misses those by nearly a fifth of their range, so the shift isn't given as a value."]}, "run_times": {"this_property": ["r²SCAN single point with electric field gradients (4 atoms, 16,128 k-points): 2.3 min on 4 vCPUs (Intel Xeon).", "r²SCAN single point with electric field gradients on a coarser k-mesh as a check (4 atoms, 5,780 k-points): 47 s on 4 vCPUs (Intel Xeon).", "r²SCAN single point (4 atoms, 3,136 k-points): 46 s on 4 vCPUs (Intel Xeon).", "Together these used 15 vCPU-minutes."]}}